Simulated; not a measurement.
{"formula": "CdBiSb", "space_group": "P-1", "property": "electric field gradients and quadrupole couplings", "method": {"name": "r²SCAN+rVV10", "program": "dft", "known_error": "In our tests on 74 crystals, 83 quadrupole couplings of various elements lay typically 10% from the measured ones, and within 25% four times in five, though small ones can be far off."}, "notes": ["The gradients are for atoms at rest. Vzz is the tensor's principal value of largest size. A coupling is the size of eQVzz/h, for the isotope's tabulated quadrupole moment Q (Stone, IAEA, INDC(NDS)-0833, 2021, and for Bi arXiv:2503.19488). The gradients are calculated with harder PAW data than usual, which can change the gradients at elements other than Bi by about a tenth.", "Spin–orbit coupling is left out, which can move the gradients at and beside Bi and Sb. In our tests it moved some heavy elements' by next to nothing, and Bi's in Bi₂Se₃ by over half."], "caution": "Some of these results are doubtful; see the notes after them.", "values": {"sites": {"Cd": {"Vzz_1e21_V_per_m2": -16.7, "asymmetry": 0.48}, "Bi": {"Vzz_1e21_V_per_m2": 33.6, "asymmetry": 0.89, "Vzz_axis": "along b", "isotope": "209Bi", "quadrupole_coupling_size_MHz": 342, "highest_NQR_line_MHz": 53.3}, "Sb": {"Vzz_1e21_V_per_m2": -14.0, "asymmetry": 0.33, "isotope": "121Sb", "quadrupole_coupling_size_MHz": 183, "highest_NQR_line_MHz": 53.9}}}, "structure": {"cell": {"a": 4.649, "b": 6.075, "c": 6.693, "alpha": 84.67, "beta": 71.41, "gamma": 83.23}, "sites": [["Cd", "2i", 0.0987, 0.2524, 0.4218], ["Bi", "2i", 0.4938, 0.7162, 0.243], ["Sb", "2i", 0.2974, 0.7923, 0.8542]], "relaxed_in": "r²SCAN+rVV10", "starting_structure": "a calculated one from the Alexandria database"}, "ground_state": {"method": "r²SCAN+rVV10", "program": "dft", "energy_above_hull_meV_per_atom": 118, "magnetic_order": "none"}, "notes_on_the_results": {"notes": ["By Löwdin's projections, Bi's p orbital along the axis of Vzz holds 0.99 electrons, and the two across it 1.17 each on average. These counts move charge from anions to cations, so they compare only between sites with like neighbours, and to about 0.03 electron. In our tests an imbalance of under 0.2 electron followed the gradient poorly.", "At Cd and Sb, a coarser mesh of k-points may change the gradient by up to a quarter, or by 0.04 × 10²¹ V/m² where it is small.", "Where the asymmetry is near 1, Vzz's sign and axis say little."]}, "run_times": {"this_property": ["r²SCAN+rVV10 single point with electric field gradients, 2 runs (6 atoms, 800 eV cutoff): 60 s (1,152 k-points) and 2.8 min (2,376 k-points) on 16 vCPUs.", "r²SCAN+rVV10 single point (6 atoms, 540 k-points): 18 s on 16 vCPUs (AMD EPYC).", "Together these used 66 vCPU-minutes."]}}